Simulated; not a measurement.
{"formula": "Sr2MnHfS5", "space_group": "Cmc2_1", "property": "effective masses", "method": {"name": "r²SCAN without spin–orbit coupling or phonons, as the bare bands' conductivity masses, averaged over each edge's carriers at 300 K", "program": "The DFT code and BoltzTraP2 26.3.1", "known_error": "We have no test on magnets or on bands as narrow as its holes', whose masses depend strongly on the functional, and whose real carriers often hop as small polarons."}, "notes": ["A carrier's mass is the harmonic mean over directions.", "The distance to the next band is the least at one k-point, among the states within 0.1 eV of the edge.", "The masses are averaged over magnetic domains.", "The moments are held in their order, which a real crystal may have lost at 300 K. Another order, even of nearly the same energy, can halve or double a heavy mass.", "The remaining notes are on the crystal's structure and ground state.", "r²SCAN can choose the wrong magnetic order, or give one to a crystal that really has none."], "caution": "The crystal's structure or ground state is in some doubt; see the notes after the results.", "values": {"electron_mass_mₑ": 0.57, "electron_masses_by_direction_mₑ": {"along a": 0.24, "along c": 1.1, "along b": 4.5}, "electron_density_of_states_mass_mₑ": 0.95, "effective_density_of_conduction_states_at_300_K_per_cm3": 2.3e+19, "distance_to_the_next_conduction_band_of_its_spin_eV": 0.2, "hole_mass_mₑ": 5.5, "hole_masses_by_direction_mₑ": {"along c": 3.8, "along b": 5.2, "along a": 12}, "hole_density_of_states_mass_mₑ": 7.7, "effective_density_of_valence_states_at_300_K_per_cm3": 5.4e+20, "distance_to_the_next_valence_band_of_its_spin_eV": 0.0}, "structure": {"cell": {"a": 3.903, "b": 17.074, "c": 12.56}, "sites": [["Sr", "4a", 0, 0.1006, 0], ["Sr", "4a", 0, 0.1276, 0.3618], ["Mn", "4a", 0, 0.4412, 0.2281], ["Hf", "4a", 0, 0.2136, 0.6496], ["S", "4a", 0, 0.0641, 0.6208], ["S", "4a", 0, 0.2787, 0.0122], ["S", "4a", 0, 0.302, 0.286], ["S", "4a", 0, 0.3579, 0.6728], ["S", "4a", 0, 0.5009, 0.3945]], "relaxed_in": "r²SCAN", "starting_structure": "a calculated one from the Alexandria database"}, "ground_state": {"method": "r²SCAN", "program": "dft", "energy_above_hull_meV_per_atom": 24, "magnetic_order": "antiferromagnetic"}, "notes_on_the_results": {"notes": ["The magnetic cell is twice as large as the crystal's primitive cell. That folds the bands, so the next band can be the same one, brought from another wavevector.", "The remaining notes are on the crystal's structure and ground state.", "Without a U, the gap in r²SCAN of a compound with moments on an open d shell can be several times too narrow."]}, "run_times": {"this_property": ["r²SCAN single point with band energies, 9 runs (36 atoms, 48 k-points, spin-polarised): from 95 s (bands at 1 k-point) to 8.8 min (bands at 160 k-points) on 16 vCPUs (AMD EPYC), summing to 59 min.", "BoltzTraP2, band interpolation and Boltzmann transport (36 atoms, 16 bands, 685 irreducible k-points): 22 s on 4 vCPUs (AMD EPYC).", "Together these used 16 vCPU-hours."]}}